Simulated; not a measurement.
{"formula": "La6CrGe2S14", "space_group": "P1", "property": "electric field gradients and quadrupole couplings", "method": {"name": "r²SCAN", "program": "dft", "known_error": "In our tests on 74 crystals, none a known magnet or with a U, 83 quadrupole couplings lay typically 10% from the measured ones, but small ones can be far off, and in four salts with nearly degenerate d orbitals Fe's Mössbauer splittings were mostly 1.6 to 3 times too large."}, "notes": ["The gradients are for atoms at rest. Vzz is the tensor's principal value of largest size. A coupling is the size of eQVzz/h, for the isotope's tabulated quadrupole moment Q (Stone, IAEA, INDC(NDS)-0833, 2021). A site's number counts its element's sites in the structure's order.", "The gradients are those of the magnetic state, whose order, uneven filling of the orbitals or slight distortion can give a site a gradient or an asymmetry that the structure's symmetry forbids. Where it makes a site's atoms differ, the largest is given. An NQR line leaves out the hyperfine field of that order, which would split it.", "The remaining notes are on the crystal's structure and ground state.", "r²SCAN can choose the wrong magnetic order, or give one to a crystal that really has none."], "caution": "Some of these results are doubtful; see the notes after them.", "values": {"sites": {"La1": {"Vzz_1e21_V_per_m2": 8.22, "asymmetry": 0.93, "Vzz_axis": "at 48° to its shortest bond (to S)", "isotope": "139La", "quadrupole_coupling_size_MHz": 40.9, "highest_NQR_line_MHz": 7.95}, "La2": {"Vzz_1e21_V_per_m2": 8.71, "asymmetry": 0.61, "Vzz_axis": "at 80° to its shortest bond (to S)", "isotope": "139La", "quadrupole_coupling_size_MHz": 43.4, "highest_NQR_line_MHz": 8.93}, "La3": {"Vzz_1e21_V_per_m2": -8.11, "asymmetry": 0.97, "Vzz_axis": "at 38° to its shortest bond (to S)", "isotope": "139La", "quadrupole_coupling_size_MHz": 40.4, "highest_NQR_line_MHz": 7.79}, "La4": {"Vzz_1e21_V_per_m2": 10.9, "asymmetry": 0.83, "Vzz_axis": "at 85° to its shortest bond (to S)", "isotope": "139La", "quadrupole_coupling_size_MHz": 54.5, "highest_NQR_line_MHz": 10.8}, "La5": {"Vzz_1e21_V_per_m2": -10.2, "asymmetry": 0.77, "Vzz_axis": "at 47° to its shortest bond (to S)", "isotope": "139La", "quadrupole_coupling_size_MHz": 51.0, "highest_NQR_line_MHz": 10.2}, "La6": {"Vzz_1e21_V_per_m2": 8.91, "asymmetry": 0.95, "Vzz_axis": "at 76° to its shortest bond (to S)", "isotope": "139La", "quadrupole_coupling_size_MHz": 44.4, "highest_NQR_line_MHz": 8.6}, "Cr": {"Vzz_1e21_V_per_m2": -5.12, "asymmetry": 0.09, "isotope": "53Cr", "quadrupole_coupling_size_MHz": 18.6, "highest_NQR_line_MHz": 9.3}, "Ge1": {"Vzz_1e21_V_per_m2": -2.74, "asymmetry": 0.35, "isotope": "73Ge", "quadrupole_coupling_size_MHz": 13.0, "highest_NQR_line_MHz": 2.14}, "Ge2": {"Vzz_1e21_V_per_m2": -2.17, "asymmetry": 0.09, "isotope": "73Ge", "quadrupole_coupling_size_MHz": 10.3, "highest_NQR_line_MHz": 1.71}, "S1": {"Vzz_1e21_V_per_m2": 13.4, "asymmetry": 0.04, "isotope": "33S", "quadrupole_coupling_size_MHz": 22.5, "highest_NQR_line_MHz": 11.3}, "S2": {"Vzz_1e21_V_per_m2": 13.4, "asymmetry": 0.11, "isotope": "33S", "quadrupole_coupling_size_MHz": 22.6, "highest_NQR_line_MHz": 11.3}, "S3": {"Vzz_1e21_V_per_m2": 13.6, "asymmetry": 0.1, "isotope": "33S", "quadrupole_coupling_size_MHz": 22.9, "highest_NQR_line_MHz": 11.5}, "S4": {"Vzz_1e21_V_per_m2": 13.9, "asymmetry": 0.09, "isotope": "33S", "quadrupole_coupling_size_MHz": 23.3, "highest_NQR_line_MHz": 11.7}, "S5": {"Vzz_1e21_V_per_m2": 2.61, "asymmetry": 0.27, "isotope": "33S", "quadrupole_coupling_size_MHz": 4.37, "highest_NQR_line_MHz": 2.21}, "S6": {"Vzz_1e21_V_per_m2": 3.86, "asymmetry": 0.54, "isotope": "33S", "quadrupole_coupling_size_MHz": 6.48, "highest_NQR_line_MHz": 3.4}, "S7": {"Vzz_1e21_V_per_m2": 3.85, "asymmetry": 0.07, "isotope": "33S", "quadrupole_coupling_size_MHz": 6.46, "highest_NQR_line_MHz": 3.23}, "S8": {"Vzz_1e21_V_per_m2": 13.8, "asymmetry": 0.03, "isotope": "33S", "quadrupole_coupling_size_MHz": 23.1, "highest_NQR_line_MHz": 11.6}, "S9": {"Vzz_1e21_V_per_m2": 13.8, "asymmetry": 0.08, "isotope": "33S", "quadrupole_coupling_size_MHz": 23.2, "highest_NQR_line_MHz": 11.6}, "S10": {"Vzz_1e21_V_per_m2": 13.6, "asymmetry": 0.09, "isotope": "33S", "quadrupole_coupling_size_MHz": 22.9, "highest_NQR_line_MHz": 11.5}, "S11": {"Vzz_1e21_V_per_m2": 13.6, "asymmetry": 0.06, "isotope": "33S", "quadrupole_coupling_size_MHz": 22.8, "highest_NQR_line_MHz": 11.4}, "S12": {"Vzz_1e21_V_per_m2": 3.67, "asymmetry": 0.61, "isotope": "33S", "quadrupole_coupling_size_MHz": 6.17, "highest_NQR_line_MHz": 3.27}, "S13": {"Vzz_1e21_V_per_m2": 3.62, "asymmetry": 0.06, "isotope": "33S", "quadrupole_coupling_size_MHz": 6.07, "highest_NQR_line_MHz": 3.04}, "S14": {"Vzz_1e21_V_per_m2": 2.47, "asymmetry": 0.42, "isotope": "33S", "quadrupole_coupling_size_MHz": 4.14, "highest_NQR_line_MHz": 2.13}}}, "structure": {"cell": {"a": 5.85, "b": 10.272, "c": 10.402, "alpha": 119.22, "beta": 90.44, "gamma": 90.03}, "sites": [["La", "1a", 0, 0, 0], ["La", "1a", 0.0014, 0.4138, 0.512], ["La", "1a", 0.0048, 0.8901, 0.409], ["La", "1a", 0.4951, 0.123, 0.7645], ["La", "1a", 0.4971, 0.6466, 0.8694], ["La", "1a", 0.5004, 0.5331, 0.2759], ["Cr", "1a", 0.7343, 0.7674, 0.6369], ["Ge", "1a", 0.0792, 0.4373, 0.9708], ["Ge", "1a", 0.587, 0.0988, 0.3058], ["S", "1a", 0.2143, 0.1021, 0.3088], ["S", "1a", 0.2259, 0.3582, 0.7474], ["S", "1a", 0.2292, 0.2863, 0.0451], ["S", "1a", 0.2288, 0.6631, 0.1139], ["S", "1a", 0.4853, 0.937, 0.8973], ["S", "1a", 0.5051, 0.8471, 0.4843], ["S", "1a", 0.5072, 0.5332, 0.5561], ["S", "1a", 0.707, 0.4335, 0.968], ["S", "1a", 0.7331, 0.8731, 0.1637], ["S", "1a", 0.7343, 0.2473, 0.2279], ["S", "1a", 0.7352, 0.1791, 0.5296], ["S", "1a", 0.963, 0.0017, 0.7235], ["S", "1a", 0.9635, 0.6853, 0.7889], ["S", "1a", 0.9833, 0.6, 0.3789]], "relaxed_in": "r²SCAN", "starting_structure": "a calculated one from the Materials Project"}, "ground_state": {"method": "r²SCAN", "program": "dft", "energy_above_hull_meV_per_atom": 0, "magnetic_order": "antiferromagnetic"}, "notes_on_the_results": {"notes": ["Where the asymmetry is near 1, Vzz's sign and axis say little.", "The remaining notes are on the crystal's structure and ground state.", "The crystal's relaxation began in space group P3 with 23 atoms in the primitive cell, and didn't keep that symmetry.", "Without a U, the gap in r²SCAN of a compound with moments on an open d shell can be several times too narrow."]}, "run_times": {"this_property": ["r²SCAN single point with electric field gradients (46 atoms, 48 k-points, spin-polarised): 2.4 min on 16 vCPUs (AMD EPYC)."]}}